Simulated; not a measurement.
{"formula": "Mg3RhAg2", "space_group": "P-3m1", "property": "Bader charges", "method": {"name": "r²SCAN, with Bader's analysis of the density", "program": "our DFT code", "known_error": "In our tests on over 100 crystals, our DFT code's and VASP's mean charges of an element differed by 0.01 e in the median, and by about 0.3 e at most, in perchlorates, where our DFT code's match a calculation with all the electrons."}, "notes": ["Sites are numbered by element in the order of the structure's list, and are given only where an element's atoms differ by 0.05 e or more.", "A Bader charge is not an oxidation state: in a salt it's usually smaller, and in an alloy it also counts how the atoms share the space.", "Our own script averages the atoms' charges, and gives any maximum of the density on a bond between two like atoms of a non-metal or metalloid to those atoms.", "Electrons between the atoms, as in an electride, count as an atom's unless the density has a maximum there."], "caution": "The crystal's structure or ground state is in some doubt; see the notes after the results.", "structure": {"cell": {"a": 4.543, "c": 11.226}, "sites": [["Mg", "2c", 0, 0, 0.2415], ["Mg", "2d", "1/3", "2/3", 0.0823], ["Mg", "2d", "1/3", "2/3", 0.5915], ["Rh", "2d", "1/3", "2/3", 0.8368], ["Ag", "1a", 0, 0, 0], ["Ag", "1b", 0, 0, 0.5], ["Ag", "2d", "1/3", "2/3", 0.3268]], "relaxed_in": "r²SCAN", "starting_structure": "a calculated one from the Alexandria database"}, "values": {"mean_charges_e": {"Mg": 1.57, "Rh": -1.99, "Ag": -1.36}, "charges_of_unlike_sites_e": {"Ag1": -1.28, "Ag2": -1.43, "Ag3": -1.36}, "mean_basin_volumes_Å3": {"Mg": 5.8, "Rh": 29.2, "Ag": 26.9}}, "ground_state": {"method": "r²SCAN", "program": "our DFT code", "energy_above_hull_meV_per_atom": 17, "magnetic_order": "none"}, "notes_on_the_results": {"notes": ["The remaining notes are on the crystal's structure and ground state.", "Another structure of this formula, one from Alexandria in space group P4/mmm, lies 15 meV per atom below the crystal."]}, "run_times": {"this_property": ["Our DFT code, r²SCAN single point with Bader charges (12 atoms, 605 k-points): 42 s on 4 vCPUs (Intel Xeon)."]}}